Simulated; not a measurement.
{"formula": "SrFe4P12", "space_group": "Im-3", "property": "band gap", "method": {"name": "HSE06, without phonons or spin–orbit coupling", "program": "dft", "known_error": "In our tests HSE06 closed several narrow gaps, of up to 0.3 eV, and an optical one of 0.75 eV. A zero can also be false where the real crystal has a lower symmetry."}, "notes": ["The run keeps the crystal's symmetry, so it could miss a gap that needs orbitals or charges to order.", "The remaining notes are on the crystal's structure and ground state.", "r²SCAN puts the magnetic metals Cr, Fe and Co too low in energy beside many of their compounds, so one that has been made can seem unstable, most of all where that element is among its competing phases."], "caution": "Some of these results are doubtful; see the notes after them.", "values": {"band_gap_eV": 0.0, "sizes_of_the_largest_moments_within_atomic_spheres_μB": {"Fe": 0.66}}, "structure": {"cell": {"a": 7.821}, "sites": [["Sr", "2a", 0, 0, 0], ["Fe", "8c", 0.25, 0.25, 0.25], ["P", "24g", 0, 0.1498, 0.3544]], "relaxed_in": "r²SCAN", "starting_structure": "a guess, made by putting other elements into another crystal's structure, and relaxing or resizing it with learned potentials"}, "ground_state": {"method": "r²SCAN", "program": "dft", "energy_above_hull_meV_per_atom": 38, "band_gap_eV": 0.0, "magnetic_order": "ferromagnetic"}, "notes_on_the_results": {"notes": ["Neither spin has a gap at the Fermi level in HSE06.", "HSE06's run for the gap ends with other moments than the ground state's: the net moment per formula unit goes from 1.61 to 1.97 μB.", "The remaining notes are on the crystal's structure and ground state.", "DFT often gives a metal weak moments that the real one lacks, so this one's may not be real."]}, "run_times": {"this_property": ["HSE06 single point with band energies (17 atoms, 4×4×4 k-mesh, bands at 2 k-points, spin-polarised): 54 s on 16 vCPUs (AMD EPYC).", "HSE06 single point (17 atoms, 4×4×4 k-mesh, spin-polarised): 56 s on 16 vCPUs (AMD EPYC).", "Together these used 29 vCPU-minutes."]}}